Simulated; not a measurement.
{"material": "amorphous Al₂O₃", "defect": "Si in place of O", "method": "These results are calculated by density functional theory, in the hybrid HSE06 unless a key names another functional. The film is modelled by 6 periodic cells, with no surface, which were chosen from 8 for a low energy and a wide gap. First the learned potential PET-MAD-S 1.6 quenched them from the melt at about 60 K/ps, with springs to keep hot anions from pairing. r²SCAN then aged each by keeping whichever of over 100 local disturbances lowered it, and r²SCAN+rVV10 relaxed it to zero stress. Plain r²SCAN then relaxed its atoms once more. Each site is a random O atom of a cell. The film only relaxes about the defect, and isn't melted or annealed with it, so an impurity that was there during growth may be bonded otherwise. Our plane-wave PAW DFT code relaxed each charge at fixed volume and spin, first in r²SCAN (500 eV) from distorted starts and from the neighbouring charges' structures, and then in HSE06 (450 eV) from the best of those, at the k-point (¼, ¼, ¼), with Γ too for the band edges. Spin–orbit coupling and zero-point motion are left out. Charged cells have Kumagai and Oba's correction, and vertical levels that of Gake et al., both in our own code, with the film's dielectric constants from perturbation theory in r²SCAN, at Γ in one to three of its cells.", "known_error": "In our tests, mostly on vacancies, H and main-group guests in oxides and nitrides, a site's thermodynamic level in HSE06 moved by 0.05 eV in VASP at the same structures (root mean square), by 0.2 in a cell four times as large, and by 0.2 with 60% more starts, which moved a mean of six sites by 0.1. Most hardly moved, and a few by 1 eV or more. Those starts moved HSE06's vertical levels by 0.4 eV, and formation energies in both HSE06 and r²SCAN by 0.2, apart from two sites in Si₃N₄. Where we compared them, HSE06's gaps of such cells lay from about 1.5 eV under measured ones (SiO₂ and AlN) to about 1 over (Nb₂O₅), so whether a level near an edge is in a real film's gap isn't settled.", "check_against_measurements": "In HSE06, eleven vertical levels in amorphous oxides were 0.9 eV from measured absorption, photoemission and detrapping energies (root mean square), which misses our bar of 0.6, though an absorption also has the attraction that these leave out. The error in a change was 1.2 eV, against 2.1 for predicting none. HSE06's thermodynamic levels in two silicate glasses failed against redox potentials in melts: under 80% of pairs were in order, and changes were worse than predicting none. A melt compensates each charge and these cells don't, and the errors follow the defect's charge, by about 1 eV for each unit.", "definitions": "A level is the Fermi level at which two relaxed charges are equal in energy, whatever barrier lies between them. A vertical level keeps the atoms of its first charge, and has no attraction between electron and hole. Each method's edges are its own highest filled and lowest empty levels of the same cell with nothing added. They can be tail states, and they and the film's own traps can lie on the miscoordinated atoms that a fast quench leaves. U is the level at which a charge gains an electron less that at which it loses one. It is given only at sites where every carrier is on or beside the defect, so its mean needn't be the difference of the mean levels. A carrier counts as spread if under about half of it lies in a sphere of 15 atoms' volume. So small a cell can't hold a shallow, hydrogen-like state. A state with no unpaired electron is spin-restricted. Each method has its own state of each charge, which is the lowest that it found, except that one with a spread carrier has to be 0.7 eV lower to count, and one with a carrier trapped elsewhere 0.5 eV. Charges that weren't tried can be lower, as the film itself can trap further carriers. A bond is any contact within 0.45 Å of the covalent radii's sum that no third atom bridges at over 80°. Formation energies have the Fermi level at the method's own valence edge, and exchange atoms with Si and O₂ molecules. They leave out what the glass itself gained, where undoing the defect shows a gain. An atom's spin or share is that in its Voronoi cell.", "charges_tried": ["+2", "+1", "0", "−1", "−2"], "site": "4 of 6", "place_angstrom": [3.28, 3.71, 2.51], "bonds_of_the_O_that_was_there_in_r2scan": "Al at 1.74, Al at 1.76, Al at 1.99 Å", "the_host_cells_atoms_by_number_of_bonds_in_r2scan": {"Al": {"4": 21, "5": 19, "6": 4}, "O": {"2": 3, "3": 55, "4": 8}}, "structure_before_relaxing_made_from_the_r2scan_host": {"lattice_angstrom": [[10.424, -0.027, -0.093], [-0.027, 10.313, 0.183], [-0.093, 0.183, 10.787]], "positions_angstrom": {"Al1": [9.85, 7.89, 7.23], "Al2": [8.38, 10.27, 3.46], "Al3": [8.18, 6.14, 5.24], "Al4": [0.93, 5.05, 7.98], "Al5": [5.69, 5.9, 3.45], "Al6": [1.79, 2.8, 6.66], "Al7": [2.08, 7.62, 9.2], "Al8": [0.08, 8.21, 1.06], "Al9": [9.79, 3.28, 1.02], "Al10": [8.71, 2.98, 4.95], "Al11": [10.12, 2.55, 9.22], "Al12": [8.47, 6.77, 2.45], "Al13": [10.08, 0.54, 0.66], "Al14": [3.24, 4.98, 10.33], "Al15": [7.33, 9.26, 1.21], "Al16": [2.07, 2.69, 1.3], "Al17": [3.7, 8.1, 3.71], "Al18": [0.57, 10.31, 8.27], "Al19": [4.55, 8.71, 7.82], "Al20": [1.11, 3.77, 4.0], "Al21": [7.0, 4.53, 1.14], "Al22": [7.27, 2.22, 7.83], "Al23": [0.56, 6.94, 4.16], "Al24": [3.09, 0.66, 7.78], "Al25": [1.94, 8.87, 6.0], "Al26": [5.42, 0.74, 9.89], "Al27": [2.8, 9.81, 0.2], "Al28": [8.32, 0.25, 6.35], "Al29": [4.83, 7.76, 10.85], "Al30": [5.78, 5.76, 9.36], "Al31": [1.36, 9.85, 2.83], "Al32": [8.49, 5.01, 8.98], "Al33": [4.83, 2.98, 2.82], "Al34": [5.96, 4.3, 5.68], "Al35": [7.58, 2.14, 2.01], "Al36": [8.29, 9.9, 9.42], "Al37": [4.92, 10.07, 2.38], "Al38": [0.58, 5.84, 0.12], "Al39": [6.44, 8.54, 5.09], "Al40": [7.16, 7.53, 7.83], "Al41": [3.32, 6.19, 6.44], "Al42": [2.79, 5.4, 2.52], "Al43": [4.75, 3.17, 8.2], "Al44": [2.83, 1.24, 3.98], "O45": [5.56, 4.17, 3.92], "O46": [1.97, 10.01, 4.57], "O47": [4.52, 1.31, 3.33], "O48": [7.72, 4.46, 5.35], "O49": [6.88, 5.97, 2.14], "O50": [10.33, 3.52, 5.09], "O51": [4.58, 10.24, 8.76], "O52": [5.96, 8.41, 6.79], "O53": [3.22, 9.2, 2.4], "O54": [8.24, 1.85, 3.64], "O55": [3.39, 2.39, 7.51], "O56": [9.81, 0.73, 9.14], "O57": [4.82, 5.53, 5.99], "O58": [9.09, 9.28, 0.43], "O59": [5.7, 8.5, 1.32], "O60": [8.51, 8.28, 8.72], "O61": [3.24, 8.37, 10.4], "O62": [0.69, 3.5, 2.28], "O63": [7.19, 5.14, 10.3], "O64": [3.4, 7.29, 7.88], "O65": [0.7, 7.7, 10.39], "O66": [2.95, 3.34, 10.73], "O67": [8.33, 1.98, 6.3], "O68": [3.35, 9.64, 6.79], "O69": [8.52, 3.22, 8.68], "O70": [0.81, 8.07, 2.81], "O71": [9.85, 5.92, 7.98], "O72": [7.43, 0.41, 7.87], "O73": [9.67, 6.57, 1.18], "O74": [8.33, 7.39, 6.39], "O75": [7.07, 5.76, 8.03], "O76": [0.75, 3.31, 8.11], "O77": [4.43, 4.73, 8.86], "O78": [4.77, 5.8, 0.14], "O79": [2.07, 4.93, 6.65], "O80": [6.86, 10.19, 10.44], "O81": [9.73, 9.74, 6.96], "O82": [2.08, 0.24, 9.22], "O83": [9.32, 6.28, 3.92], "O84": [8.41, 3.87, 1.92], "O85": [2.13, 5.55, 0.95], "O86": [8.74, 1.76, 0.73], "O87": [8.11, 8.49, 2.66], "O88": [1.13, 9.77, 0.95], "O89": [5.97, 3.09, 6.9], "O90": [7.7, 9.79, 5.05], "O91": [1.84, 5.76, 9.33], "O92": [1.09, 8.53, 7.98], "O93": [2.3, 2.68, 4.87], "O94": [6.9, 0.36, 2.12], "O95": [0.58, 2.12, 0.19], "O96": [2.08, 1.26, 2.37], "O97": [9.89, 4.59, 10.34], "O98": [0.5, 7.74, 5.73], "O99": [5.18, 9.02, 3.98], "O100": [2.96, 7.53, 5.2], "O101": [1.43, 1.04, 6.93], "O102": [5.89, 2.27, 9.2], "O103": [5.72, 7.63, 9.23], "O104": [1.58, 5.5, 3.81], "O105": [10.02, 0.15, 2.51], "O106": [4.37, 0.39, 0.47], "O107": [6.69, 6.85, 4.54], "O108": [6.06, 3.04, 1.57], "O109": [4.11, 6.49, 2.99], "Si110": [3.28, 3.71, 2.51]}}, "gap_in_hse06_ev": 5.44, "gap_in_r2scan_ev": 4.34, "levels": [{"charges": "+2/+1", "above_valence_edge_in_hse06_ev": 3.34, "below_conduction_edge_in_hse06_ev": 2.1, "above_valence_edge_in_r2scan_ev": 2.39}, {"charges": "+1/0", "above_valence_edge_in_hse06_ev": 3.65, "below_conduction_edge_in_hse06_ev": 1.78, "above_valence_edge_in_r2scan_ev": 2.88}, {"charges": "0/−1", "above_valence_edge_in_hse06_ev": 5.15, "below_conduction_edge_in_hse06_ev": 0.28, "above_valence_edge_in_r2scan_ev": 4.29, "notes_on_hse06": ["Here the spin changes on the atoms beside the Si, and hardly on the Si itself."]}, {"charges": "−1/−2", "above_valence_edge_in_hse06_ev": 4.57, "below_conduction_edge_in_hse06_ev": 0.87, "above_valence_edge_in_r2scan_ev": 3.74, "notes_on_hse06": ["Here the spin changes on the atoms beside the Si, and hardly on the Si itself."]}, {"charges": "0/−2", "above_valence_edge_in_hse06_ev": 4.86, "below_conduction_edge_in_hse06_ev": 0.57, "above_valence_edge_in_r2scan_ev": 4.02}], "vertical_levels": [{"from_charge": "+1", "to_charge": "+2", "above_valence_edge_in_hse06_ev": 1.55, "below_conduction_edge_in_hse06_ev": 3.89}, {"from_charge": "+1", "to_charge": "0", "above_valence_edge_in_hse06_ev": 5.02, "below_conduction_edge_in_hse06_ev": 0.41}, {"from_charge": "0", "to_charge": "+1", "above_valence_edge_in_hse06_ev": 2.24, "below_conduction_edge_in_hse06_ev": 3.2}, {"from_charge": "−1", "to_charge": "0", "above_valence_edge_in_hse06_ev": 3.83, "below_conduction_edge_in_hse06_ev": 1.61}, {"from_charge": "−2", "to_charge": "−1", "above_valence_edge_in_hse06_ev": 2.94, "below_conduction_edge_in_hse06_ev": 2.49}], "u_by_charge_in_hse06_ev": {"+1": 0.31, "0": 1.5, "−1": -0.58}, "states_in_hse06": [{"charge": "+2", "unpaired_electrons": 0, "carriers": "on or beside the defect", "lowest_of_the_charges_tried_at_fermi_levels": "below 3.34 eV", "formation_energy_in_r2scan_ev": 3.4, "correction_included_in_hse06_ev": 0.83, "bonds_of_the_added_Si": "O at 1.71, O at 1.81, Al at 2.41, Al at 2.49 Å", "new_bonds_between_anions": ["O45–Si110 at 1.71 Å", "O47–Si110 at 1.81 Å"], "unpaired_electrons_tried_in_either_method": [0, 2], "starts": {"HSE06": 1, "r²SCAN": 15}, "largest_force_ev_per_angstrom": 0.024, "relaxed_positions_of_atoms_that_moved_over_0.15_angstrom": {"Al3": [7.96, 6.13, 5.06], "Al5": [5.7, 6.53, 2.79], "Al9": [9.61, 3.37, 1.05], "Al10": [8.51, 3.0, 4.84], "Al12": [8.63, 6.81, 2.4], "Al14": [3.29, 5.0, 10.48], "Al15": [7.47, 9.15, 1.18], "Al16": [1.76, 2.73, 1.31], "Al17": [3.42, 8.4, 3.74], "Al20": [0.92, 3.88, 4.07], "Al21": [6.81, 4.56, 1.26], "Al26": [5.62, 0.64, 9.7], "Al33": [4.56, 2.17, 1.2], "Al34": [5.73, 4.24, 5.61], "Al37": [5.1, 9.77, 2.24], "Al42": [2.83, 5.49, 2.73], "Al44": [2.83, 1.4, 3.91], "O45": [5.55, 4.71, 2.64], "O46": [2.24, 9.99, 4.44], "O47": [4.35, 2.1, 3.04], "O48": [7.43, 4.45, 5.06], "O49": [7.13, 6.28, 1.75], "O50": [10.08, 3.62, 5.04], "O53": [3.32, 9.39, 2.16], "O54": [8.12, 1.77, 3.58], "O57": [4.85, 5.59, 6.13], "O59": [5.75, 8.33, 1.36], "O65": [0.85, 7.68, 10.46], "O66": [3.19, 3.3, 11.25], "O70": [0.96, 8.16, 2.89], "O73": [9.92, 6.57, 1.28], "O74": [8.27, 7.26, 6.34], "O77": [4.41, 4.6, 9.06], "O80": [6.88, 9.95, 10.41], "O84": [8.24, 3.84, 2.01], "O85": [2.19, 5.32, 1.08], "O93": [2.13, 2.7, 4.87], "O98": [0.43, 7.88, 5.73], "O99": [5.05, 9.2, 3.97], "O106": [4.56, 0.53, 0.44], "O107": [6.58, 7.0, 4.28], "O108": [6.13, 2.81, 1.12], "O109": [3.95, 6.86, 2.91], "Si110": [4.46, 3.82, 3.6]}}, {"charge": "+1", "unpaired_electrons": 1, "carriers": "on or beside the defect", "lowest_of_the_charges_tried_at_fermi_levels": "above 3.34 eV and below 3.65 eV", "formation_energy_in_r2scan_ev": 5.79, "correction_included_in_hse06_ev": 0.2, "bonds_of_the_added_Si": "O at 1.70, Al at 2.43, Al at 2.43 Å", "new_bonds_between_anions": ["O45–Si110 at 1.70 Å"], "atoms_with_most_spin": [{"atom": "Si110", "spin": 0.52}], "unpaired_electrons_tried_in_either_method": [1, 3], "starts": {"HSE06": 1, "r²SCAN": 24}, "largest_force_ev_per_angstrom": 0.028, "relaxed_positions_of_atoms_that_moved_over_0.15_angstrom": {"Al3": [7.96, 6.14, 5.05], "Al5": [5.71, 6.76, 2.71], "Al9": [9.59, 3.41, 1.06], "Al10": [8.56, 3.0, 4.87], "Al12": [8.63, 6.85, 2.38], "Al14": [3.29, 4.98, 10.48], "Al16": [1.75, 2.74, 1.3], "Al17": [3.39, 8.4, 3.75], "Al20": [0.99, 3.84, 4.04], "Al21": [6.78, 4.63, 1.29], "Al26": [5.56, 0.68, 9.76], "Al33": [4.48, 2.18, 1.41], "Al34": [5.74, 4.23, 5.57], "Al42": [2.81, 5.58, 2.7], "Al44": [2.95, 1.33, 3.89], "O45": [5.6, 4.95, 2.65], "O46": [2.23, 9.95, 4.45], "O47": [4.5, 1.23, 2.98], "O48": [7.47, 4.45, 5.08], "O49": [7.15, 6.41, 1.64], "O50": [10.17, 3.57, 5.06], "O53": [3.23, 9.37, 2.17], "O57": [4.88, 5.56, 6.18], "O59": [5.68, 8.4, 1.45], "O62": [0.55, 3.54, 2.31], "O63": [7.13, 4.99, 10.37], "O65": [0.85, 7.7, 10.45], "O66": [3.18, 3.29, 11.25], "O70": [0.92, 8.16, 2.87], "O73": [9.92, 6.6, 1.26], "O74": [8.26, 7.26, 6.34], "O77": [4.42, 4.6, 9.06], "O80": [6.83, 9.96, 10.42], "O84": [8.22, 3.9, 2.02], "O85": [2.17, 5.34, 1.06], "O87": [8.26, 8.57, 2.67], "O99": [5.04, 9.1, 4.01], "O106": [4.49, 0.57, 0.41], "O107": [6.61, 7.02, 4.26], "O108": [6.06, 2.86, 1.24], "O109": [3.92, 6.93, 2.87], "Si110": [4.48, 4.01, 3.5]}}, {"charge": "0", "unpaired_electrons": 0, "carriers": "on or beside the defect", "lowest_of_the_charges_tried_at_fermi_levels": "above 3.65 eV and below 4.86 eV", "formation_energy_in_r2scan_ev": 8.68, "bonds_of_the_added_Si": "O at 1.77, Al at 2.36, Al at 2.45, Al at 2.52 Å", "new_bonds_between_anions": ["O45–Si110 at 1.77 Å"], "unpaired_electrons_tried_in_either_method": [0, 2], "starts": {"HSE06": 1, "r²SCAN": 28}, "largest_force_ev_per_angstrom": 0.023, "relaxed_positions_of_atoms_that_moved_over_0.15_angstrom": {"Al3": [7.93, 6.11, 5.07], "Al5": [5.68, 6.69, 2.74], "Al9": [9.6, 3.4, 1.08], "Al10": [8.53, 3.01, 4.84], "Al12": [8.6, 6.83, 2.39], "Al14": [3.29, 4.96, 10.51], "Al16": [1.79, 2.76, 1.32], "Al17": [3.41, 8.41, 3.76], "Al20": [0.98, 3.86, 4.06], "Al21": [6.75, 4.58, 1.31], "Al23": [0.45, 7.04, 4.2], "Al33": [4.46, 2.26, 1.62], "Al34": [5.65, 4.22, 5.52], "Al37": [5.0, 9.93, 2.36], "Al42": [2.79, 5.59, 2.76], "Al44": [3.01, 1.38, 3.87], "O45": [5.53, 4.9, 2.62], "O46": [2.25, 9.96, 4.46], "O47": [4.56, 1.09, 3.03], "O48": [7.41, 4.43, 5.06], "O49": [7.12, 6.36, 1.67], "O50": [10.12, 3.62, 5.04], "O53": [3.2, 9.34, 2.17], "O57": [4.91, 5.57, 6.27], "O62": [0.56, 3.53, 2.33], "O63": [7.12, 4.98, 10.39], "O65": [0.84, 7.69, 10.47], "O66": [3.19, 3.28, 11.23], "O70": [0.88, 8.18, 2.88], "O73": [9.9, 6.59, 1.27], "O74": [8.26, 7.24, 6.35], "O77": [4.41, 4.6, 9.06], "O80": [6.84, 10.01, 10.42], "O84": [8.22, 3.88, 2.03], "O85": [2.17, 5.34, 1.09], "O87": [8.25, 8.55, 2.66], "O91": [1.88, 5.68, 9.46], "O104": [1.4, 5.6, 3.86], "O106": [4.48, 0.56, 0.45], "O107": [6.59, 6.98, 4.28], "O108": [6.07, 2.81, 1.22], "O109": [3.9, 6.95, 2.85], "Si110": [4.32, 3.95, 3.48]}}, {"charge": "−1", "unpaired_electrons": 1, "carriers": "on or beside the defect", "formation_energy_in_r2scan_ev": 12.97, "correction_included_in_hse06_ev": 0.17, "bonds_of_the_added_Si": "O at 1.76, Al at 2.35, Al at 2.37, Al at 2.42 Å", "new_bonds_between_anions": ["O45–Si110 at 1.76 Å"], "atoms_with_most_spin": [{"atom": "Al44", "spin": 0.57, "from_the_added_atom_angstrom": 2.4, "bonds": "O at 1.87, O at 1.90, O at 2.02, Si at 2.42 Å"}], "other_minima": [{"uncorrected_energy_over_this_in_hse06_ev": 0.18, "unpaired_electrons": 1}], "unpaired_electrons_tried_in_either_method": [1], "starts": {"HSE06": 2, "r²SCAN": 25}, "largest_force_ev_per_angstrom": 0.025, "relaxed_positions_of_atoms_that_moved_over_0.15_angstrom": {"Al3": [7.95, 6.04, 5.08], "Al5": [5.61, 6.42, 2.94], "Al9": [9.58, 3.41, 1.11], "Al10": [8.45, 3.03, 4.83], "Al12": [8.5, 6.88, 2.3], "Al14": [3.25, 4.98, 10.57], "Al16": [1.76, 2.65, 1.49], "Al17": [3.45, 8.38, 3.87], "Al20": [0.84, 3.98, 4.12], "Al21": [6.71, 4.58, 1.28], "Al23": [0.33, 7.07, 4.13], "Al25": [1.96, 8.59, 6.08], "Al26": [5.54, 0.78, 9.61], "Al33": [4.54, 2.12, 1.2], "Al34": [5.59, 4.08, 5.51], "Al37": [5.0, 9.91, 2.39], "Al41": [3.34, 6.01, 6.58], "Al42": [2.73, 5.66, 2.76], "Al43": [4.81, 3.37, 7.95], "Al44": [3.32, 1.78, 3.93], "O45": [5.46, 4.69, 2.6], "O46": [2.09, 9.42, 4.47], "O47": [4.66, 1.23, 2.7], "O48": [7.29, 4.42, 5.04], "O49": [6.95, 6.34, 1.79], "O50": [9.86, 3.98, 4.95], "O51": [4.65, 10.21, 8.61], "O53": [3.24, 9.36, 2.17], "O57": [4.71, 4.96, 6.74], "O62": [0.52, 3.55, 2.37], "O64": [3.42, 7.15, 8.01], "O66": [3.12, 3.33, 11.39], "O68": [3.25, 9.48, 6.88], "O71": [9.83, 5.91, 8.14], "O74": [8.25, 7.18, 6.36], "O77": [4.42, 4.52, 9.24], "O79": [1.97, 4.91, 6.77], "O83": [9.12, 6.41, 3.85], "O84": [8.17, 3.89, 2.02], "O85": [2.13, 5.43, 1.11], "O89": [6.01, 2.85, 6.67], "O91": [1.84, 5.67, 9.5], "O93": [1.96, 2.89, 4.94], "O96": [2.08, 1.35, 2.6], "O100": [3.14, 7.31, 5.38], "O102": [5.94, 2.34, 8.99], "O104": [1.33, 5.67, 3.81], "O106": [4.39, 0.64, 0.16], "O107": [6.47, 6.89, 4.43], "O108": [6.1, 2.83, 1.04], "O109": [3.92, 6.97, 2.84], "Si110": [4.18, 4.01, 3.61]}}, {"charge": "−2", "unpaired_electrons": 0, "lowest_of_the_charges_tried_at_fermi_levels": "above 4.86 eV", "formation_energy_in_r2scan_ev": 16.71, "correction_included_in_hse06_ev": 0.63, "bonds_of_the_added_Si": "Al at 2.33, Al at 2.42, Al at 2.52, Al at 2.66 Å", "other_minima": [{"uncorrected_energy_over_this_in_hse06_ev": 0.23, "unpaired_electrons": 0}], "unpaired_electrons_tried_in_either_method": [0], "starts": {"HSE06": 2, "r²SCAN": 15}, "largest_force_ev_per_angstrom": 0.047, "relaxed_positions_of_atoms_that_moved_over_0.15_angstrom": {"Al3": [8.17, 5.86, 5.06], "Al4": [0.91, 5.0, 8.14], "Al5": [5.67, 6.27, 3.03], "Al6": [1.69, 2.47, 6.64], "Al9": [9.65, 3.37, 1.2], "Al10": [8.29, 3.11, 4.77], "Al12": [8.53, 6.91, 2.4], "Al14": [3.29, 4.98, 10.66], "Al16": [1.83, 2.76, 1.53], "Al17": [3.54, 8.35, 3.73], "Al18": [0.62, 10.23, 8.41], "Al19": [4.65, 8.58, 7.82], "Al20": [0.61, 4.06, 4.31], "Al21": [6.77, 4.55, 1.29], "Al23": [0.47, 7.24, 4.26], "Al24": [3.21, 0.49, 7.83], "Al25": [1.99, 9.16, 5.99], "Al32": [8.44, 4.97, 9.13], "Al33": [4.67, 2.97, 2.2], "Al34": [5.41, 4.29, 5.61], "Al35": [7.51, 2.08, 1.89], "Al36": [8.33, 9.91, 9.26], "Al37": [5.03, 10.03, 2.2], "Al38": [0.65, 5.78, 0.28], "Al40": [7.2, 7.35, 7.72], "Al41": [3.18, 6.36, 6.46], "Al42": [2.73, 5.4, 2.97], "Al44": [3.18, 1.3, 3.79], "O45": [5.38, 4.62, 2.5], "O46": [2.33, 10.02, 4.42], "O47": [4.69, 1.25, 2.87], "O48": [7.04, 4.41, 4.92], "O49": [7.03, 6.27, 1.86], "O50": [9.42, 4.46, 4.85], "O51": [4.69, 10.13, 8.75], "O53": [3.27, 9.28, 2.2], "O55": [3.3, 2.26, 7.62], "O57": [4.75, 5.73, 6.26], "O62": [0.52, 3.54, 2.49], "O65": [0.87, 7.62, 10.57], "O66": [3.31, 3.42, 11.62], "O67": [8.18, 2.12, 6.19], "O68": [3.52, 9.58, 6.78], "O70": [0.87, 8.24, 2.85], "O71": [9.82, 5.79, 8.29], "O73": [9.8, 6.59, 1.26], "O74": [8.41, 7.08, 6.38], "O75": [7.04, 5.64, 8.12], "O77": [4.35, 4.55, 9.15], "O79": [1.79, 5.37, 6.74], "O81": [9.64, 9.88, 7.14], "O83": [9.24, 6.71, 3.94], "O84": [8.22, 3.86, 2.04], "O85": [2.15, 5.35, 1.26], "O87": [8.18, 8.61, 2.59], "O89": [5.87, 3.22, 6.95], "O91": [1.87, 5.6, 9.59], "O92": [0.94, 8.45, 8.18], "O93": [0.64, 2.63, 5.3], "O94": [6.98, 0.32, 1.98], "O95": [0.7, 2.19, 0.24], "O97": [9.87, 4.55, 10.53], "O98": [0.43, 8.22, 5.72], "O100": [2.83, 7.66, 5.22], "O101": [1.57, 0.63, 6.86], "O104": [1.27, 5.72, 3.92], "O106": [4.45, 0.36, 0.32], "O107": [6.65, 6.88, 4.38], "O108": [6.11, 2.79, 1.16], "O109": [3.95, 6.73, 3.06], "Si110": [3.42, 3.51, 4.49]}}]}